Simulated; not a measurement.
{"formula": "Y3O4Cl", "space_group": "Cmcm", "property": "elastic stiffness", "method": {"name": "r²SCAN, from the stresses under strains of about 1% with the atoms relaxed, at 0 K", "program": "dft", "known_error": "In our tests of r²SCAN on semiconductors and insulators without moments, the bulk modulus was typically 6% from the measured one (167 crystals), and the shear modulus 4%, mostly too high (57)."}, "notes": ["The constants are the independent ones, in Voigt's notation, with x along a and y in the plane of a and b.", "The first three moduli are a polycrystal's, as Hill's means of Reuss's and Voigt's bounds, and they give the sound speeds and the Debye temperature. The hydrostatic bulk modulus is a single crystal's, in the limit of zero pressure. The minimum conductivity is Cahill's estimate of what vibrations alone would carry in the same solid fully disordered, at high temperature, and isn't the crystal's.", "An elastically stable crystal can still have unstable vibrations.", "The remaining notes are on the crystal's structure and ground state.", "The gap in r²SCAN is typically 20 to 30% too narrow, by our tests."], "caution": "Some of these results are doubtful; see the notes after them.", "values": {"bulk_modulus_GPa": 111, "shear_modulus_GPa": 31.9, "young_modulus_GPa": 87.4, "poisson_ratio": 0.37, "elastically_stable": true, "elastic_constants_GPa": {"C11": 171, "C12": 69.4, "C13": 67.0, "C22": 197, "C23": 79.9, "C33": 207, "C44": 28.1, "C55": 72.3, "C66": 5.5}, "density_g_per_cm3": 4.48, "hydrostatic_bulk_modulus_GPa": 111, "bulk_modulus_bounds_GPa": [111, 112], "shear_modulus_bounds_GPa": [18.8, 45.1], "universal_anisotropy_index": 7.0, "bulk_over_shear_modulus": 3.49, "young_moduli_along_x_y_z_GPa": [138, 153, 164], "linear_compressibilities_along_x_y_z_per_TPa": [3.74, 2.71, 2.58], "longitudinal_sound_speed_km_per_s": 5.86, "transverse_sound_speed_km_per_s": 2.67, "mean_sound_speed_km_per_s": 3.01, "debye_temperature_K": 349, "minimum_lattice_thermal_conductivity_W_per_m_K": 0.94}, "structure": {"cell": {"a": 4.025, "b": 11.62, "c": 11.602}, "sites": [["Y", "4c", 0, 0.3763, 0.25], ["Y", "8f", 0, 0.3204, 0.6013], ["O", "4c", 0, 0.5611, 0.25], ["O", "4c", 0, 0.8022, 0.25], ["O", "8f", 0, 0.267, 0.0886], ["Cl", "4a", 0, 0, 0]], "relaxed_in": "r²SCAN", "starting_structure": "a calculated one from the Materials Cloud three-dimensional crystals database, as copied in the data set Massive Atomic Diversity"}, "ground_state": {"method": "r²SCAN", "program": "dft", "energy_above_hull_meV_per_atom": 13, "magnetic_order": "none"}, "notes_on_the_results": {"notes": ["The crystal is so anisotropic that its polycrystal's shear modulus, and what follows from that, is only a rough guide."]}, "run_times": {"this_property": ["r²SCAN relaxation in a fixed cell for the elastic constants, 6 runs (16 atoms, 80 k-points): from 22 s (4 steps) to 61 s (5 steps) on 4 vCPUs, summing to 3.7 min.", "r²SCAN relaxation in a fixed cell for the elastic constants (16 atoms, 80 k-points, 5 steps): 22 s on 16 vCPUs (Intel Xeon).", "Together these used 21 vCPU-minutes."]}}